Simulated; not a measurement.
{"formula": "BiB2O4(OH)", "space_group": "P3_1", "property": "phonon spectrum", "method": {"name": "harmonic phonons by finite displacements in r²SCAN", "program": "The DFT code for the forces and phonopy 4.13 for the interpolation, with our own scripts for the force constants and sums", "known_error": "In our tests of r²SCAN on insulators without moments, the highest optical frequency at Γ, without any longitudinal shift, was typically 1.3% from the measured one (91 crystals) and the entropy at 298 K 1.2% (62), with nine in ten within about 6 and 4%, but one soft polar mode was 30% too low."}, "notes": ["The force constants are from frozen waves at 4 distinct wavevectors, on a superlattice that is at least 13 Å across.", "The LO–TO splitting is from Born charges and ε∞ found by perturbation theory with r²SCAN.", "The optical frequencies at Γ are without the shift of the longitudinal modes.", "The sums over the modes are given whether or not the crystal survives to each temperature, and leave out anharmonicity and thermal expansion.", "An instability between the calculated wavevectors could be missed, as could a weak one to a uniform strain.", "The Debye temperature is that of a Debye spectrum with the same mean frequency, and can lie far from the usual one, which rests on the sound waves.", "The dispersion's lines are in the reciprocal axes of the conventional cell, and run from Γ up to the wave that doubles the primitive cell. A point with * is interpolated, which is least sure for the lowest branches, and can make a real mode imaginary. At ζ = 0 the longitudinal modes have their shift for that direction.", "The vibrations are calculated without spin–orbit coupling, which can shift them with such heavy atoms.", "The remaining notes are on the crystal's structure and ground state.", "With spin–orbit coupling a gap in r²SCAN is usually too narrow, so it needn't be nearer the real one than the gap without."], "values": {"has_imaginary_modes": false, "highest_frequency_cm-1": 3588, "optical_frequencies_at_gamma_cm-1": [56, 62, 62, 82, 100, 100, 119, 119, 120, 147, 147, 159, 181, 192, 210, 210, 249, 249, 287, 295, 295, 312, 324, 324, 369, 375, 375, 380, 465, 465, 475, 526, 526, 539, 549, 549, 591, 595, 595, 624, 647, 651, 651, 699, 699, 708, 725, 745, 745, 769, 769, 838, 838, 845, 899, 902, 902, 912, 927, 927, 934, 970, 970, 982, 989, 1016, 1016, 1060, 1060, 1073, 1116, 1116, 1241, 1241, 1246, 3525, 3575, 3575], "highest_longitudinal_frequency_at_gamma_cm-1": 3578, "frequencies_at_zone_boundary_cm-1": {"L": [40, 49, 56, 66, 71, 82, 100, 110, 120, 131, 139, 153, 162, 173, 194, 194, 206, 228, 247, 260, 272, 302, 304, 306, 325, 333, 342, 353, 363, 388, 424, 435, 453, 460, 466, 505, 540, 558, 561, 600, 605, 607, 617, 620, 657, 662, 682, 686, 694, 706, 735, 741, 776, 788, 834, 835, 881, 893, 900, 915, 920, 935, 944, 953, 961, 976, 992, 1012, 1020, 1035, 1041, 1071, 1095, 1111, 1153, 1245, 1246, 1251, 3545, 3545, 3588], "A": [45, 47, 47, 63, 79, 79, 86, 108, 108, 121, 149, 149, 153, 168, 168, 190, 197, 197, 246, 260, 260, 303, 306, 306, 326, 333, 333, 352, 352, 384, 427, 427, 453, 466, 466, 506, 550, 557, 557, 603, 603, 612, 616, 616, 663, 663, 686, 697, 710, 710, 745, 745, 773, 783, 835, 835, 873, 888, 906, 906, 926, 926, 941, 964, 976, 976, 1006, 1006, 1009, 1043, 1043, 1063, 1108, 1129, 1129, 1236, 1248, 1248, 3547, 3547, 3586], "M": [46, 47, 59, 66, 70, 83, 102, 108, 116, 119, 134, 150, 156, 172, 182, 190, 199, 207, 214, 252, 254, 281, 286, 299, 323, 331, 338, 370, 374, 376, 395, 457, 467, 491, 515, 524, 535, 544, 551, 588, 594, 603, 620, 646, 649, 652, 691, 695, 705, 725, 747, 751, 764, 767, 839, 845, 857, 894, 901, 904, 917, 928, 929, 940, 964, 982, 988, 1001, 1024, 1057, 1067, 1078, 1091, 1113, 1134, 1242, 1245, 1250, 3524, 3575, 3577]}, "dispersion_cm-1": {"(ζ, 0, 0)": {"ζ = 0": [0, 0, 0, 56, 62, 66, 82, 100, 106, 119, 120, 120, 147, 159, 181, 192, 201, 210, 240, 249, 251, 287, 295, 295, 312, 324, 329, 369, 375, 379, 380, 465, 467, 475, 526, 527, 539, 549, 552, 591, 595, 595, 624, 647, 651, 651, 699, 700, 708, 725, 745, 750, 769, 780, 838, 845, 851, 899, 902, 911, 912, 927, 934, 937, 970, 982, 989, 989, 1016, 1052, 1060, 1073, 1107, 1116, 1144, 1241, 1246, 1248, 3525, 3575, 3578], "ζ = 1/4*": [33, 40, 54, 61, 67, 70, 89, 102, 111, 125, 136, 140, 149, 157, 184, 192, 200, 206, 225, 250, 255, 282, 291, 298, 320, 327, 331, 370, 374, 378, 385, 463, 467, 481, 522, 525, 538, 546, 549, 590, 593, 600, 620, 646, 651, 652, 695, 697, 706, 726, 746, 751, 766, 773, 837, 846, 857, 890, 900, 908, 923, 926, 931, 939, 966, 980, 989, 997, 1020, 1054, 1063, 1078, 1099, 1114, 1139, 1242, 1245, 1250, 3524, 3575, 3577], "ζ = 1/2": [46, 47, 59, 66, 70, 83, 102, 108, 116, 119, 134, 150, 156, 172, 182, 190, 199, 207, 214, 252, 254, 281, 286, 299, 323, 331, 338, 370, 374, 376, 395, 457, 467, 491, 515, 524, 535, 544, 551, 588, 594, 603, 620, 646, 649, 652, 691, 695, 705, 725, 747, 751, 764, 767, 839, 845, 857, 894, 901, 904, 917, 928, 929, 940, 964, 982, 988, 1001, 1024, 1057, 1067, 1078, 1091, 1113, 1134, 1242, 1245, 1250, 3524, 3575, 3577]}, "(ζ, ζ, 0)": {"ζ = 0": [0, 0, 0, 56, 62, 66, 82, 100, 106, 119, 120, 120, 147, 159, 181, 192, 201, 210, 240, 249, 251, 287, 295, 295, 312, 324, 329, 369, 375, 379, 380, 465, 467, 475, 526, 527, 539, 549, 552, 591, 595, 595, 624, 647, 651, 651, 699, 700, 708, 725, 745, 750, 769, 780, 838, 845, 851, 899, 902, 911, 912, 927, 934, 937, 970, 982, 989, 989, 1016, 1052, 1060, 1073, 1107, 1116, 1144, 1241, 1246, 1248, 3525, 3575, 3578], "ζ = 1/3*": [43, 45, 48, 63, 68, 79, 103, 109, 117, 121, 149, 150, 153, 171, 176, 179, 201, 202, 219, 256, 258, 284, 286, 293, 328, 334, 336, 368, 373, 382, 394, 461, 463, 492, 515, 518, 539, 543, 554, 590, 594, 599, 623, 646, 648, 651, 690, 693, 707, 722, 748, 752, 765, 769, 843, 845, 846, 896, 899, 905, 911, 928, 933, 936, 965, 985, 989, 1006, 1028, 1058, 1070, 1081, 1093, 1110, 1120, 1245, 1246, 1247, 3524, 3576, 3576], "ζ = 1/2": [46, 47, 59, 66, 70, 83, 102, 108, 116, 119, 134, 150, 156, 172, 182, 190, 199, 207, 214, 252, 254, 281, 286, 299, 323, 331, 338, 370, 374, 376, 395, 457, 467, 491, 515, 524, 535, 544, 551, 588, 594, 603, 620, 646, 649, 652, 691, 695, 705, 725, 747, 751, 764, 767, 839, 845, 857, 894, 901, 904, 917, 928, 929, 940, 964, 982, 988, 1001, 1024, 1057, 1067, 1078, 1091, 1113, 1134, 1242, 1245, 1250, 3524, 3575, 3577]}, "(0, 0, ζ)": {"ζ = 0": [0, 0, 0, 57, 62, 62, 96, 100, 100, 119, 119, 136, 147, 147, 173, 187, 210, 210, 214, 249, 249, 290, 295, 295, 317, 324, 324, 370, 375, 375, 381, 465, 465, 481, 526, 526, 540, 549, 549, 595, 595, 606, 626, 651, 651, 652, 699, 699, 708, 733, 745, 745, 769, 769, 838, 838, 850, 901, 902, 902, 925, 927, 927, 969, 970, 970, 988, 1016, 1016, 1057, 1060, 1060, 1116, 1116, 1118, 1241, 1241, 1247, 3532, 3575, 3575], "ζ = 1/4*": [28, 30, 50, 62, 66, 71, 94, 99, 101, 118, 134, 149, 152, 158, 177, 197, 199, 210, 214, 249, 259, 293, 296, 301, 324, 326, 329, 356, 367, 381, 394, 459, 460, 472, 500, 513, 550, 551, 551, 597, 600, 608, 621, 630, 648, 676, 696, 697, 710, 710, 736, 757, 768, 779, 833, 844, 857, 897, 902, 907, 923, 929, 934, 964, 969, 979, 995, 1010, 1014, 1051, 1051, 1063, 1109, 1123, 1126, 1237, 1246, 1248, 3536, 3562, 3583], "ζ = 1/2": [45, 47, 47, 63, 79, 79, 86, 108, 108, 121, 149, 149, 153, 168, 168, 190, 197, 197, 246, 260, 260, 303, 306, 306, 326, 333, 333, 352, 352, 384, 427, 427, 453, 466, 466, 506, 550, 557, 557, 603, 603, 612, 616, 616, 663, 663, 686, 697, 710, 710, 745, 745, 773, 783, 835, 835, 873, 888, 906, 906, 926, 926, 941, 964, 976, 976, 1006, 1006, 1009, 1043, 1043, 1063, 1108, 1129, 1129, 1236, 1248, 1248, 3547, 3547, 3586]}}, "density_of_states": {"bin_width_cm-1": 200, "percent_of_modes": [20, 18, 12, 16, 16, 10, 4, 0, 0, 0, 0, 0, 0, 0, 0, 0, 0, 4]}, "mean_frequency_cm-1": 685, "mean_frequency_by_element_cm-1": {"Bi": 96, "H": 1750, "B": 842, "O": 527}, "debye_temperature_of_the_mean_frequency_K": 1314, "widest_gap_cm-1": 2272, "branch_groups": [{"branches": 36, "range_cm-1": [0, 527], "kinetic_energy_percent": {"O": 67, "Bi": 25}}, {"branches": 3, "range_cm-1": [535, 562], "kinetic_energy_percent": {"O": 85, "B": 13}}, {"branches": 15, "range_cm-1": [588, 789], "kinetic_energy_percent": {"O": 65, "H": 19, "B": 17}}, {"branches": 21, "range_cm-1": [830, 1153], "kinetic_energy_percent": {"B": 58, "O": 39}}, {"branches": 3, "range_cm-1": [1236, 1252], "kinetic_energy_percent": {"H": 79, "B": 13}}, {"branches": 3, "range_cm-1": [3524, 3588], "kinetic_energy_percent": {"H": 94}}], "zero_point_energy_meV_per_atom": 127.3, "vibrational_free_energy_meV_per_atom": {"50 K": 127, "100 K": 126, "200 K": 119, "298 K": 107, "600 K": 44, "1000 K": -87}, "vibrational_entropy_J_per_K_mol_atoms": {"50 K": 1.5, "100 K": 4.1, "200 K": 9.2, "298 K": 13.9, "600 K": 25.8, "1000 K": 36.7}, "isochoric_heat_capacity_J_per_K_mol_atoms": {"50 K": 2.5, "100 K": 5.3, "200 K": 9.9, "298 K": 13.6, "600 K": 19.9, "1000 K": 22.4}, "isochoric_specific_heat_at_298_K_J_per_g_K": 0.394, "mean_on_site_force_constant_N_per_m": {"Bi": 187, "H": 274, "B": 498, "O": 371}, "rms_displacement_along_one_axis_at_298_K_Å": {"Bi": 0.091, "H": 0.151, "B": 0.076, "O": 0.093}, "rms_displacement_along_one_axis_at_0_K_Å": {"Bi": 0.034, "H": 0.128, "B": 0.051, "O": 0.056}, "rms_displacement_by_axis_at_298_K_Å": {"Bi": {"c": 0.096, "perpendicular to c": 0.089}, "H": {"c": 0.154, "perpendicular to c": 0.149}, "B": {"c": 0.079, "perpendicular to c": 0.075}, "O": {"c": 0.096, "perpendicular to c": 0.091}}}, "structure": {"cell": {"a": 6.688, "c": 6.681}, "sites": [["Bi", "3a", 0.0505, 0.4328, 0], ["H", "3a", 0.5681, 0.2388, 1.0093], ["B", "3a", 0.1105, 0.103, 0.402], ["B", "3a", 0.3899, 0, 0.2156], ["O", "3a", 0.0125, 0.0677, 0.9293], ["O", "3a", 0.1335, 0.3353, 0.4081], ["O", "3a", 0.144, 0.5765, 0.6929], ["O", "3a", 0.3405, 0.1487, 0.3438], ["O", "3a", 0.5455, 0.3968, 0.7694]], "relaxed_in": "r²SCAN", "starting_structure": "a calculated one from the Materials Cloud three-dimensional crystals database, as copied in the data set Massive Atomic Diversity"}, "ground_state": {"method": "r²SCAN", "program": "dft", "energy_above_hull_meV_per_atom": 5, "magnetic_order": "none"}, "notes_on_the_results": {"notes": ["The zone's boundary is listed only where a wave doubles the cell. The softest mode there has 91% of its kinetic energy on Bi. Bi moves furthest.", "The remaining notes are on the crystal's structure and ground state.", "Without spin–orbit coupling, a wide gap in r²SCAN of an oxide of Bi is typically within about 10% of the measured edge of absorption."]}, "run_times": {"this_property": ["r²SCAN single point (27 atoms, 48 k-points): 15 s on 4 vCPUs (AMD EPYC).", "r²SCAN single point, 243 runs: from 7 s (27 atoms, 48 k-points) to 23 s (54 atoms, 24 k-points) on 16 vCPUs (AMD EPYC), summing to 63 min.", "r²SCAN DFPT permittivity and Born charges with their ground state (27 atoms, 4×4×4 k-mesh, further k-points of its own for the field's response): 17 s on 16 vCPUs (AMD EPYC).", "phonopy, phonon spectrum and thermal properties from given force constants (27 atoms): 13 s on 4 vCPUs (AMD EPYC).", "phonopy, phonon density of states from given force constants (27 atoms): 6 s on 4 vCPUs (AMD EPYC).", "phonopy, phonon dispersion from given force constants (27 atoms): 2 s on 4 vCPUs (AMD EPYC).", "Together these used 17 vCPU-hours."]}}